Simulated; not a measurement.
{"formula": "Na2TlAgCl6", "space_group": "R3", "property": "Bader charges", "method": {"name": "r²SCAN+rVV10, with Bader's analysis of the density", "program": "our DFT code", "known_error": "In our tests on over 100 crystals, our DFT code's and VASP's mean charges of an element differed by 0.01 e in the median, and by about 0.3 e at most, in perchlorates, where our DFT code's match a calculation with all the electrons."}, "notes": ["A Bader charge is not an oxidation state: in a salt it's usually smaller, and in an alloy it also counts how the atoms share the space.", "Our own script averages the atoms' charges, and gives any maximum of the density on a bond between two like atoms of a non-metal or metalloid to those atoms.", "The values leave out spin–orbit coupling.", "The remaining notes are on the crystal's structure and ground state.", "r²SCAN+rVV10 puts Cu's and Ag's filled d levels too high, so such a compound's gap is typically 1 to 2 eV too narrow, and can close."], "values": {"mean_charges_e": {"Na": 0.88, "Tl": 1.36, "Ag": 0.67, "Cl": -0.63}, "mean_basin_volumes_Å3": {"Na": 9.2, "Tl": 18.1, "Ag": 19.1, "Cl": 31.3}}, "structure": {"cell": {"a": 6.831, "c": 18.25}, "sites": [["Na", "3a", 0, 0, 0], ["Na", "3a", 0, 0, 0.4936], ["Tl", "3a", 0, 0, 0.6922], ["Ag", "3a", 0, 0, 0.1994], ["Cl", "9b", 0.0372, 0.6791, 0.268], ["Cl", "9b", 0.0394, 0.3399, 0.7678]], "relaxed_in": "r²SCAN+rVV10", "starting_structure": "a calculated one from the Alexandria database"}, "ground_state": {"method": "r²SCAN+rVV10", "program": "our DFT code", "energy_above_hull_meV_per_atom": 0, "magnetic_order": "none"}, "run_times": {"this_property": ["Our DFT code, r²SCAN+rVV10 single point with Bader charges (10 atoms, 196 k-points): 45 s on 4 vCPUs (Intel Xeon)."]}}